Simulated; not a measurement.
{"formula": "Y3CSb", "space_group": "Cmcm", "property": "plasma frequency and Fermi velocity", "method": {"name": "r²SCAN", "program": "The DFT code and BoltzTraP2 26.3.1", "known_error": "In our tests on 28 metals, its plasma frequencies missed the measured ones by 13% in the median and were mostly too high, most of all in the magnets Fe and FeSn, at 1.7 and 2.6 times the measured."}, "notes": ["BoltzTraP2 interpolated the bands from 216 irreducible k-points. The sums over the Fermi surface are at 300 K, without spin–orbit coupling. The plasma frequency is Drude's, unscreened. All electrons are taken to have one mean free path λ, which isn't calculated. Correlations that make electrons heavier are left out.", "These are the figures of the magnetic order that is given, and can change much with that order.", "The remaining notes are on the crystal's structure and ground state.", "r²SCAN can give a metal moments that are too large, or that the real one lacks, and can choose the wrong order."], "structure": {"cell": {"a": 3.887, "b": 12.644, "c": 9.631}, "sites": [["Y", "4c", 0, 0.052, 0.25], ["Y", "8f", 0, 0.3765, 0.0494], ["C", "4a", 0, 0, 0], ["Sb", "4c", 0, 0.7474, 0.25]], "relaxed_in": "r²SCAN", "starting_structure": "a calculated one from the Open Quantum Materials Database"}, "values": {"plasma_frequency_eV": 1.62, "rms_fermi_velocity_1e5_m_per_s": 1.89, "resistivity_times_mean_free_path_1e-16_ohm_m2": 38.8, "lowest_plasma_frequency_eV": 1.1, "highest_plasma_frequency_eV": 2.18, "resistivity_times_mean_free_path_along_best_axis_1e-16_ohm_m2": 22.6, "resistivity_times_mean_free_path_along_worst_axis_1e-16_ohm_m2": 73.9}, "ground_state": {"method": "r²SCAN", "program": "dft", "energy_above_hull_meV_per_atom": 0, "magnetic_order": "antiferromagnetic"}, "notes_on_the_results": {"notes": ["The plasma frequency is 2.18 eV along a, 1.39 along c and 1.10 along b, with a root mean square of 1.62. On their own k-mesh, these sums have 0.67 states per eV and atom at the Fermi level.", "The resistivity times λ is 22.6 × 10⁻¹⁶ Ω m² along a, 51.0 along c and 73.9 along b, with a harmonic mean of 38.8."]}, "run_times": {"this_property": ["r²SCAN single point with band energies, 5 runs (20 atoms, 216 k-points, spin-polarised): from 43 s (bands at 40 k-points) to 1.8 min (bands at 320 k-points) on 16 vCPUs (AMD EPYC), summing to 6.1 min.", "BoltzTraP2, band interpolation and Boltzmann transport, 3 runs (20 atoms, 22 bands): from 3 s (216 irreducible k-points) to 4 s (90 irreducible k-points) on 4 vCPUs (AMD EPYC), summing to 11 s.", "Together these used 98 vCPU-minutes."]}}